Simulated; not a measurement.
{"formula": "Hf2Co2Sn", "space_group": "Cmmm", "property": "Bader charges", "method": {"name": "r²SCAN, with Bader's analysis of the density", "program": "our DFT code", "known_error": "In our tests on over 100 crystals, our DFT code's and VASP's mean charges of an element differed by 0.01 e in the median, and by about 0.3 e at most, in perchlorates, where our DFT code's match a calculation with all the electrons."}, "notes": ["A Bader charge is not an oxidation state: in a salt it's usually smaller, and in an alloy it also counts how the atoms share the space.", "Our own script averages the atoms' charges, and gives any maximum of the density on a bond between two like atoms of a non-metal or metalloid to those atoms.", "Electrons between the atoms, as in an electride, count as an atom's unless the density has a maximum there.", "The values leave out spin–orbit coupling.", "The remaining notes are on the crystal's structure and ground state.", "r²SCAN puts the magnetic metals Cr, Fe and Co too low in energy beside many of their compounds, so one that has been made can seem unstable, most of all where that element is among its competing phases.", "r²SCAN can give a metal moments that are too large, or that the real one lacks, and can choose the wrong order."], "structure": {"cell": {"a": 4.063, "b": 13.343, "c": 3.202}, "sites": [["Hf", "4i", 0, 0.1499, 0], ["Co", "4j", 0, 0.3096, 0.5], ["Sn", "2c", 0.5, 0, 0.5]], "relaxed_in": "r²SCAN", "starting_structure": "a calculated one from the Alexandria database"}, "values": {"mean_charges_e": {"Hf": 1.44, "Co": -1.13, "Sn": -0.63}, "mean_basin_volumes_Å3": {"Hf": 14.7, "Co": 15.5, "Sn": 26.3}}, "ground_state": {"method": "r²SCAN", "program": "our DFT code", "energy_above_hull_meV_per_atom": 65, "magnetic_order": "antiferromagnetic"}, "notes_on_the_results": {"notes": ["The remaining notes are on the crystal's structure and ground state.", "Another structure of this formula, one built by analogy in space group P4/mbm, lies 31 meV per atom below the crystal."]}, "run_times": {"this_property": ["Our DFT code, r²SCAN single point with Bader charges (10 atoms, 540 k-points, spin-polarised): 41 s on 16 vCPUs (AMD EPYC)."]}}